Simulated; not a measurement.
{"formula": "Y2PtCu", "space_group": "Pmn2_1", "property": "relaxed structure and formation energy", "method": {"name": "r²SCAN", "program": "dft", "known_error": "On alloys and other crystals with few anions or none in our tests, it missed measured formation enthalpies by 0.05 eV per atom and volumes by 1.5% on average. Its competing phases and elements may have used any of our builds. Put on one zero, their energies agreed within 0.13 meV per atom in nine of ten, but about one magnetic run in fifty ended in another state."}, "notes": ["A learned potential took the relaxation's first steps, and DFT finished it. No distortion of lower symmetry was looked for, except any that an order of spins or orbitals brings, so the crystal may be unstable against one.", "The values with spin–orbit coupling rest on a further run, with no atom moved. All the others leave it out.", "The hull is built from a list of measured and predicted phases of these elements, in the same method. Most of those were relaxed by a learned potential and then loosely by DFT, which in a few left the potential's cell as it was.", "In our tests the cohesive energies of 22 transition metals missed by 0.4 eV per atom on average, and a compound carries its elements' errors in proportion.", "The states at the Fermi level are averaged over about 0.1 eV.", "A label such as Y1 counts that element's sites, in the structure's order.", "The formation energy is relative to hcp Y (ferromagnetic in r²SCAN, unlike the real metal; the moments lower that metal by about 40 meV per Y atom), fcc Pt and fcc Cu."], "values": {"formation_energy_eV_per_atom": -0.838, "energy_above_hull_meV_per_atom": 0, "cohesive_energy_eV_per_atom": 5.29, "band_gap_eV": 0.0, "states_at_fermi_level_per_eV_per_atom": 0.65, "unenhanced_sommerfeld_coefficient_mJ_per_K2_per_mol_of_atoms": 1.53, "density_g_per_cm3": 8.3, "volume_Å3_per_atom": 21.83, "magnetic_order": "none", "formation_energy_with_spin_orbit_eV_per_atom": -0.829, "band_gap_with_spin_orbit_eV": 0.0, "states_at_fermi_level_with_spin_orbit_per_eV_per_atom": 0.65, "dimensions_of_bonding": 3, "is_polar": true, "nearest_neighbours_Å": {"Pt–Cu": 2.73, "Y–Cu": 2.9}, "neighbours": {"Y1": "3 Cu (1 at 2.93 and 2 at 3.02 Å), 4 Pt (1 at 2.94, 1 at 2.97 and 2 at 2.99 Å) and 8 Y at 3.65 to 3.83 Å", "Y2": "4 Cu (1 at 2.90, 1 at 2.94 and 2 at 3.00 Å), 3 Pt (1 at 2.94 and 2 at 2.97 Å) and 8 Y at 3.68 to 3.83 Å", "Pt": "2 Cu at 2.73 Å and 7 Y (2 at 2.94, 3 at 2.97 and 2 at 2.99 Å)", "Cu": "2 Pt at 2.73 Å and 7 Y at 2.90 to 3.02 Å"}, "lowest_mixture_of_other_formulas": [{"formula": "Y4PtCu3", "space_group": "Pmm2", "share_of_atoms": 0.5, "formation_energy_eV_per_atom": -0.533, "structure_is_from": "Alexandria"}, {"formula": "Y4Pt3Cu", "space_group": "Pm", "share_of_atoms": 0.5, "formation_energy_eV_per_atom": -1.098, "structure_is_by_analogy": true}], "energy_above_that_mixture_meV_per_atom": -22}, "structure": {"cell": {"a": 4.452, "b": 7.141, "c": 5.491}, "sites": [["Y", "2a", 0, 0.0627, 0], ["Y", "2a", 0, 0.5706, 0.2239], ["Pt", "2a", 0, 0.2161, 0.4973], ["Cu", "2a", 0, 0.7105, 0.7275]], "relaxed_in": "r²SCAN", "before_relaxation": {"source": "a calculated one from the Open Quantum Materials Database", "space_group": "Pmn2_1", "cell": {"a": 4.452, "b": 7.131, "c": 5.524}, "sites": [["Y", "2a", 0, 0.0643, 0], ["Y", "2a", 0, 0.5714, 0.2265], ["Pt", "2a", 0, 0.2149, 0.4994], ["Cu", "2a", 0, 0.7101, 0.7278]]}}, "notes_on_the_results": {"notes": ["Another structure of this formula, one from Alexandria in space group P2_1/m, is level with the crystal, and has nearly the same volume.", "No lower state came from starting with parallel or opposed spins."]}, "run_times": {"relaxation_and_ground_state": ["The learned potential PET-MAD, first guess at the structure, which DFT may not use (8 atoms): 12 s on 4 vCPUs (AMD EPYC).", "r²SCAN single point, 11 runs (8 atoms): from 13 s (180 k-points, light settings) to 34 s (180 k-points, spin-polarised, light settings) on 4 vCPUs (AMD EPYC), summing to 4.3 min.", "r²SCAN single point, 2 runs (16 atoms, spin-polarised, light settings): 16 s (100 k-points) and 28 s (96 k-points) on 16 vCPUs (AMD EPYC).", "r²SCAN relaxation (8 atoms, 224 k-points, 6 steps): 14 s on 16 vCPUs (AMD EPYC).", "r²SCAN single point with band energies (8 atoms, 240 k-points, bands at 240 k-points): 11 s on 16 vCPUs (AMD EPYC).", "r²SCAN single point with density of states (8 atoms, 96 k-points, 768-point k-mesh for the density of states): 30 s on 4 vCPUs (AMD EPYC).", "r²SCAN+SOC single point with density of states (8 atoms, 96 k-points, 768-point k-mesh for the density of states): 38 s on 16 vCPUs (AMD EPYC).", "Together these used 49 vCPU-minutes."]}}